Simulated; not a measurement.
{"series": "Loss of iPr from M(iPr)3 as a radical, in the gas", "what_changes": "the central atom, M", "about": "These values are gathered from the members' own records, and the series may have further members that aren't given here. A pair of members is compared in the methods that have both. The methods disagree on it if two put it in opposite orders, each by more than any stated margin, and it's otherwise too close to tell if one is within that margin. Signs are counted likewise. A percentage is null where the mean size is within the margin. Agreement between methods doesn't show that they're right.", "quantities": [{"quantity": "the reaction's enthalpy at 298 K, in kJ/mol", "methods_and_checks": [{"for": ["Sc(iPr)3", "Y(iPr)3", "La(iPr)3"], "about": "Single points, in Gaussian bases, on PBE0-D3(BJ) structures, with shared vibrational and spin–orbit terms. CCSD(T) is in a triple-zeta basis, with MP2's correction to quadruple zeta. A member may never have been made. The check that follows covers only the members that are marked as within it. On 30 measured transition metals' bond enthalpies (nearly all to F, Cl or methyl, and none of them to Zr or Hf), ωB97M-V is off by a mean of 18 kJ/mol (4.8%), and passes the marks that were set beforehand."}, {"for": ["B(iPr)3", "Al(iPr)3", "Ga(iPr)3", "In(iPr)3", "P(iPr)3", "As(iPr)3", "Sb(iPr)3", "Bi(iPr)3"], "about": "Single points, in Gaussian bases, on PBE0-D3(BJ) structures, with shared vibrational and spin–orbit terms. CCSD(T) is in a triple-zeta basis, with MP2's correction to quadruple zeta. A member may never have been made. The check that follows covers only the members that are marked as within it. On 36 measured main-group bond enthalpies (nearly all to H, halogens or alkyls, and none of them to Ga or In), ωB97M-V is off by a mean of 10 kJ/mol (3.1%), and passes the marks that were set beforehand."}], "members": [{"member": "Sc(iPr)3", "ωB97M-V": 270.8, "PBE0-D3(BJ)": 253.1, "r²SCAN-D4": 244.7, "ωB97M(2)": 268.3, "CCSD(T)": 281.7}, {"member": "Y(iPr)3", "ωB97M-V": 256.3, "PBE0-D3(BJ)": 235.6, "r²SCAN-D4": 224.9, "ωB97M(2)": 246.9, "CCSD(T)": 254.1}, {"member": "La(iPr)3", "note": "The DFT code warned of La(iPr)2 in CCSD(T) (large singles), so that method's value is less sure.", "ωB97M-V": 257.9, "PBE0-D3(BJ)": 239.9, "r²SCAN-D4": 228.0, "ωB97M(2)": 247.1, "CCSD(T)": 247.7}, {"member": "B(iPr)3", "ωB97M-V": 407.8, "PBE0-D3(BJ)": 381.0, "r²SCAN-D4": 360.4, "ωB97M(2)": 406.9, "CCSD(T)": 402.6}, {"member": "Al(iPr)3", "ωB97M-V": 304.0, "PBE0-D3(BJ)": 276.4, "r²SCAN-D4": 262.0, "ωB97M(2)": 302.1, "CCSD(T)": 297.8}, {"member": "Ga(iPr)3", "ωB97M-V": 270.8, "PBE0-D3(BJ)": 255.2, "r²SCAN-D4": 239.4, "ωB97M(2)": 278.1, "CCSD(T)": 279.1}, {"member": "In(iPr)3", "ωB97M-V": 219.3, "PBE0-D3(BJ)": 200.9, "r²SCAN-D4": 181.5, "ωB97M(2)": 223.6, "CCSD(T)": 221.6}, {"member": "P(iPr)3", "note": "It's within the check.", "ωB97M-V": 279.0, "PBE0-D3(BJ)": 260.1, "r²SCAN-D4": 239.9, "ωB97M(2)": 282.9, "CCSD(T)": 276.9}, {"member": "As(iPr)3", "note": "It's within the check.", "ωB97M-V": 240.8, "PBE0-D3(BJ)": 230.5, "r²SCAN-D4": 213.2, "ωB97M(2)": 251.7, "CCSD(T)": 247.7}, {"member": "Sb(iPr)3", "note": "It's within the check.", "ωB97M-V": 217.8, "PBE0-D3(BJ)": 208.3, "r²SCAN-D4": 191.0, "ωB97M(2)": 227.4, "CCSD(T)": 224.6}, {"member": "Bi(iPr)3", "ωB97M-V": 183.9, "PBE0-D3(BJ)": 177.3, "r²SCAN-D4": 160.8, "ωB97M(2)": 193.5, "CCSD(T)": 193.1}], "agreement": {"margin": 4.0, "all methods": {"on_each_member's_sign": {"agree": 11, "disagree": 0}, "on_each_pair's_order": {"agree": 48, "disagree": 5, "too_close_to_tell": 2}}, "PBE0-D3(BJ) against ωB97M-V": {"on_each_member's_sign": {"agree": 11, "disagree": 0}, "on_each_pair's_order": {"agree": 52, "disagree": 0, "too_close_to_tell": 3}, "mean_difference": -17.3, "mean_absolute_difference_as_percent_of_the_mean_size": 6.5, "mean_absolute_difference_in_changes_between_members_as_percent_of_their_mean_size": 12.4}, "r²SCAN-D4 against ωB97M-V": {"on_each_member's_sign": {"agree": 11, "disagree": 0}, "on_each_pair's_order": {"agree": 50, "disagree": 1, "too_close_to_tell": 4}, "mean_difference": -33.0, "mean_absolute_difference_as_percent_of_the_mean_size": 12.5, "mean_absolute_difference_in_changes_between_members_as_percent_of_their_mean_size": 14.2}, "ωB97M(2) against ωB97M-V": {"on_each_member's_sign": {"agree": 11, "disagree": 0}, "on_each_pair's_order": {"agree": 50, "disagree": 2, "too_close_to_tell": 3}, "mean_difference": 1.83, "mean_absolute_difference_as_percent_of_the_mean_size": 2.4, "mean_absolute_difference_in_changes_between_members_as_percent_of_their_mean_size": 14.2}, "CCSD(T) against ωB97M-V": {"on_each_member's_sign": {"agree": 11, "disagree": 0}, "on_each_pair's_order": {"agree": 49, "disagree": 1, "too_close_to_tell": 5}, "mean_difference": 1.68, "mean_absolute_difference_as_percent_of_the_mean_size": 2.4, "mean_absolute_difference_in_changes_between_members_as_percent_of_their_mean_size": 13.7}}}, {"quantity": "the length of the bond that breaks, in Å", "methods_and_checks": ["Relaxed in PBE0-D3(BJ), in the DFT code. On 33 measured gas-phase bond lengths, PBE0-D3(BJ) is off by a mean of 0.009 Å (0.5%), and passes the marks that were set beforehand."], "members": [{"member": "Sc(iPr)3", "PBE0-D3(BJ)": 2.183}, {"member": "Y(iPr)3", "PBE0-D3(BJ)": 2.332}, {"member": "La(iPr)3", "PBE0-D3(BJ)": 2.461}, {"member": "B(iPr)3", "PBE0-D3(BJ)": 1.58}, {"member": "Al(iPr)3", "PBE0-D3(BJ)": 1.978}, {"member": "Ga(iPr)3", "PBE0-D3(BJ)": 1.987}, {"member": "In(iPr)3", "PBE0-D3(BJ)": 2.198}, {"member": "P(iPr)3", "PBE0-D3(BJ)": 1.876}, {"member": "As(iPr)3", "PBE0-D3(BJ)": 2.002}, {"member": "Sb(iPr)3", "PBE0-D3(BJ)": 2.191}, {"member": "Bi(iPr)3", "PBE0-D3(BJ)": 2.286}]}]}